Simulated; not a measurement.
{"formula": "AuGa2", "space_group": "Fm-3m", "property": "core-level shift in X-ray photoemission", "of": {"line": "Au 4f", "reference": "gold, in space group 225"}, "method": {"name": "r²SCAN without spin–orbit coupling, with a core electron lifted to the Fermi level on one atom in a supercell of 24 atoms, and the valence electrons relaxed (ΔSCF). Our own script subtracts the reference crystal's result", "program": "VASP 6.6.1", "known_error": "In our tests on 43 lines of metals it missed the measured shifts by 0.3 eV on average, and Pd's and Pt's in intermetallics were about 0.6 too high."}, "notes": ["A positive shift is a higher binding energy than the reference's. The initial-state part is from the level's depth in the ground state, and the screening part is positive where the hole is screened less well than in the reference. Satellites, vibrations and surfaces are left out.", "The level's depth is from the crystal's own cell, and the screening part from two runs of the supercell with the same settings, with the hole and without. There the hole's atom is a species of its own, and the others may have softer PAW files.", "The reference was calculated at its measured structure."], "structure": {"cell": {"a": 6.099}, "sites": [["Au", "4a", 0, 0, 0], ["Ga", "8c", 0.25, 0.25, 0.25]], "relaxed_in": "r²SCAN", "starting_structure": "a measured one from the Crystallography Open Database"}, "values": {"binding_energy_from_the_fermi_level_eV": 85.46, "binding_energy_shift_eV": 1.46, "initial_state_part_eV": 1.46, "screening_part_eV": 0.0, "counted_from": "the Fermi level", "reference_counted_from": "the Fermi level"}, "ground_state": {"method": "r²SCAN", "program": "our DFT code", "energy_above_hull_meV_per_atom": 0, "magnetic_order": "none"}, "run_times": {"this_property": ["VASP, r²SCAN ground state with its core levels, 2 runs: 14 s (1 atom, 23×23×23 k-mesh) and 46 s (3 atoms, 16×16×16 k-mesh) on 16 vCPUs (AMD EPYC).", "VASP, r²SCAN ΔSCF core-level binding energy from a ground state and a core-hole run, 2 runs (4×4×4 k-mesh): 2.1 min (27 atoms) and 2.1 min (24 atoms) on 16 vCPUs (AMD EPYC).", "Together these used 84 vCPU-minutes.", "Its runs, timed or not, include those on its reference."]}}